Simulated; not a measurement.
{"formula": "YInVCl6", "space_group": "P-31c", "property": "altermagnetism and spin splitting", "method": {"name": "r²SCAN+U+rVV10 (U = 1 eV on V)", "program": "dft", "known_error": "Its classing of a given order agreed with a second analysis for all 137 antiferromagnets in our tests, so it is as sure as the calculated order and structure."}, "notes": ["These values belong to the calculated collinear order, which may well not be the real one, and another order would have others.", "The remaining notes are on the crystal's structure and ground state.", "In our tests on five chlorides and bromides, the gap in r²SCAN with a U was up to 1.5 eV too narrow.", "r²SCAN+U+rVV10 can choose the wrong magnetic order, or give one to a crystal that really has none."], "caution": "The crystal's structure or ground state is in some doubt; see the notes after the results.", "values": {"is_altermagnet": false, "largest_spin_moment_within_a_sphere_μB": 2.5}, "structure": {"cell": {"a": 6.641, "c": 13.663}, "sites": [["Y", "2c", "1/3", "2/3", 0.25], ["In", "2b", 0, 0, 0], ["V", "2d", "2/3", "1/3", 0.25], ["Cl", "12i", 0.0157, 0.3756, 0.6424]], "relaxed_in": "r²SCAN+U+rVV10 (U = 1 eV on V)", "starting_structure": "a calculated one from the Alexandria database"}, "ground_state": {"method": "r²SCAN+U+rVV10", "program": "dft", "energy_above_hull_meV_per_atom": 40, "magnetic_order": "antiferromagnetic", "kind_of_order_is_decided_in_this_method": false}, "notes_on_the_results": {"notes": ["In the calculated order, spins are parallel out to 6.64 Å, and opposed in all of the V–V pairs at 7.83 Å and in all at 10.27 Å. The real crystal's pattern can be another.", "It isn't an altermagnet, since an inversion takes one spin's atoms to the other's, which makes the two spins' bands the same at every k-point. None of the orders that were searched is one.", "The remaining notes are on the crystal's structure and ground state.", "The magnetic order is undecided, since the lowest states are too close to rank with confidence.", "The gap depends on the order: in r²SCAN+U+rVV10 and on the same k-points, another state, with a net moment of 3.0 μB per formula unit, has a gap that is 0.17 eV narrower."]}}